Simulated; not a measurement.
{"formula": "C15H15NO8", "space_group": "P-1", "property": "point defect", "of": {"defect": "N vacancy"}, "method": {"name": "HSE06 supercell at one k-point, with the atoms held where r²SCAN+rVV10 left them after a search in PBEsol, and corrected for its size", "program": "VASP 6.6.1, with our DFT code for the band gap and the permittivities, and pydefect 0.10.1 for the correction", "known_error": "Seven anion vacancies' levels were 0.5 eV from measured ones on average."}, "notes": ["Charges from +3 to −1 were calculated, in a supercell of 156 atoms whose images lie 9.1 Å apart. There, at one mean-value k-point, away from Γ, VASP relaxed 15 defect structures with PBEsol, and then, with r²SCAN+rVV10, the best at each charge that the defect held. A relaxation stops, often at its first step in the second functional, once it is predicted to gain under 4 meV more in the first or 8 meV in the second, and that gain is counted. One that runs out of steps may have up to 50 meV left. The size correction (after Kumagai and Oba) uses a static permittivity of 2.9 to 3.7 by axis.", "Only the nearest neighbours are listed, so longer bonds may be left out.", "The remaining notes are on the crystal's structure and ground state.", "In a crystal of molecules, the gap in r²SCAN+rVV10 was typically 35 to 45% narrower than by G₀W₀ in our tests."], "caution": "Some of these results are doubtful; see the notes after them.", "structure": {"cell": {"a": 7.743, "b": 7.926, "c": 13.184, "alpha": 75.27, "beta": 75.21, "gamma": 70.94}, "sites": [["C", "2i", 0.0392, 0.0692, 0.2931], ["C", "2i", 0.0874, 0.9782, 0.1975], ["C", "2i", 0.1071, 0.752, 0.888], ["C", "2i", 0.1365, 0.6329, 0.9923], ["C", "2i", 0.144, 0.5341, 0.656], ["C", "2i", 0.1679, 0.8227, 0.6895], ["C", "2i", 0.171, 0.4119, 0.5912], ["C", "2i", 0.2009, 0.6928, 0.6156], ["C", "2i", 0.2184, 0.7198, 0.7949], ["C", "2i", 0.2546, 0.4504, 0.4848], ["C", "2i", 0.2828, 0.7288, 0.5079], ["C", "2i", 0.2948, 0.8836, 0.1625], ["C", "2i", 0.31, 0.6078, 0.4416], ["C", "2i", 0.3314, 0.3818, 0.0843], ["C", "2i", 0.3964, 0.1269, 0.8454], ["H", "2i", 0.0203, 0.7892, 0.1594], ["H", "2i", 0.0704, 0.9664, 0.3637], ["H", "2i", 0.0786, 0.5055, 0.7394], ["H", "2i", 0.1262, 0.1598, 0.2794], ["H", "2i", 0.1284, 0.2889, 0.6227], ["H", "2i", 0.2239, 0.3116, 0.1141], ["H", "2i", 0.253, 0.9169, 0.6521], ["H", "2i", 0.3259, 0.8522, 0.4758], ["H", "2i", 0.3444, 0.6086, 0.7965], ["H", "2i", 0.3328, 0.4572, 0.1422], ["H", "2i", 0.3252, 0.0688, 0.8082], ["H", "2i", 0.3762, 0.6321, 0.3585], ["H", "2i", 0.356, 0.2746, 0.8244], ["H", "2i", 0.3665, 0.0867, 0.9321], ["H", "2i", 0.4665, 0.2875, 0.0635], ["O", "2i", 0.0198, 0.649, 0.0742], ["O", "2i", 0.0164, 0.1422, 0.7825], ["O", "2i", 0.0535, 0.111, 0.101], ["O", "2i", 0.2399, 0.1785, 0.4592], ["O", "2i", 0.2967, 0.5052, 0.9857], ["O", "2i", 0.3447, 0.7684, 0.108], ["O", "2i", 0.3636, 0.3502, 0.3243], ["O", "2i", 0.4069, 0.9457, 0.1948], ["N", "2i", 0.288, 0.3178, 0.4182]], "relaxed_in": "r²SCAN+rVV10", "starting_structure": "a measured one from the Crystallography Open Database"}, "values": {"host_band_gap_eV": 3.27, "stable_charges": [0, -1], "transition_levels": [{"charges": "0/-1", "above_valence_band_eV": 3.12, "below_conduction_band_eV": 0.15}]}, "ground_state": {"method": "r²SCAN+rVV10", "program": "our DFT code", "energy_above_hull_meV_per_atom": 325, "magnetic_order": "none"}, "notes_on_the_results": {"notes": ["VASP then ran HSE06 on three of the defect's structures and on the perfect cell, with the atoms held. Those are the states that were stable in r²SCAN or might become so, and the hybrid hasn't tested any other charge. The valence-band top is the perfect cell's highest level, moved by r²SCAN's step from its k-point to the true top, and the gap of 3.3 eV is HSE06's by our DFT code.", "As the Fermi level rises through the gap, the defect's charge goes from 0 to −1. (0/−1) lies 3.12 eV above the valence-band top and 0.15 eV below the conduction-band bottom. No positive state was found to be stable in the gap.", "Counting from the valence-band top, the study from r²SCAN+rVV10's energies, in the same gap, has (0/−1) at 2.92 eV.", "At a charge of 0, with one unpaired electron and 79% of the atoms' spin on two O, one O atom nearby moves 1.0 Å, into the empty site, and then has 1 O at 1.34 Å and 1 C at 1.39 Å. At a charge of −1, one O atom nearby moves 1.1 Å, into the empty site, and then has 1 C at 1.35 Å and 1 O at 1.44 Å.", "At a charge of −1, HSE06 leaves a force of 1.0 eV/Å, net of any in the perfect cell, on an atom, so that state might gain up to some tenths of an eV by relaxing.", "In the study in r²SCAN, the last electron at a charge of −1 is bound hardly more deeply, if at all, than one that traps itself in the perfect crystal, which gains perhaps 0.28 eV with its self-interaction avoided. So it may belong or pass to the host, and that charge may not be stable. HSE06 often makes so wide a gap too narrow, by a few tenths of an eV or, in the widest, by over 2 eV, so levels may lie further from one edge or both than is given, and one just inside the true gap may be missed."]}, "run_times": {"this_property": ["Our DFT code, r²SCAN single point, 2 runs (78 atoms): 13 s (18 k-points) and 26 s (75 k-points) on 16 vCPUs.", "Our DFT code, r²SCAN single point with band energies, 3 runs (78 atoms): from 31 s (18 k-points, bands at 60 k-points) to 48 s (18 k-points, bands at 96 k-points) on 16 vCPUs (Intel Xeon), summing to 2.0 min.", "Our DFT code, HSE06 single point with band energies (78 atoms, 12 k-points, bands at 3 k-points): 6.3 min on 32 vCPUs (Intel Xeon).", "Our DFT code, r²SCAN DFPT Γ-point phonons, permittivity and Born charges with their ground state (78 atoms, 24 k-points, further k-points of its own for the field's response): 11 min on 16 vCPUs (Intel Xeon).", "pydefect, finite-size charge corrections, 16 runs: 2 to 5 s each on 4 vCPUs, summing to 55 s.", "Its runs, timed or not, include those on the perfect crystal, and the semilocal search for the defect's structures."]}}